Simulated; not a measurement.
{"formula": "LaMnO3", "space_group": "P4/mbm", "property": "band gap", "method": {"name": "HSE06, without phonons or spin–orbit coupling", "program": "dft", "known_error": "In our tests HSE06 and r²SCAN disagreed on which magnets are half-metals, as on Co₂MnSi and Co₂FeSi, and we have no test of one spin's gap against measurement."}, "notes": ["HSE06 exaggerates a metal's splitting of the spins, and can make a half-metal of one that really has no such gap, or no moments.", "The calculation keeps the crystal's symmetry, so it could miss a gap that needs orbitals or charges to order, or atoms to pair.", "The remaining notes are on the crystal's structure and ground state.", "r²SCAN+U can choose the wrong magnetic order, or give one to a crystal that really has none."], "caution": "The crystal's structure or ground state is in some doubt; see the notes after the results.", "structure": {"cell": {"a": 5.502, "c": 3.971}, "sites": [["La", "2c", 0, 0.5, 0.5], ["Mn", "2a", 0, 0, 0], ["O", "2b", 0, 0, 0.5], ["O", "4g", 0.2009, 0.7009, 0]], "relaxed_in": "r²SCAN+U (U = 1.7 eV on Mn)", "starting_structure": "a calculated one from the Alexandria database"}, "values": {"band_gap_eV": 0.0, "gap_of_one_spin_eV": 4.86, "sizes_of_the_largest_moments_within_atomic_spheres_μB": {"Mn": 3.5}}, "measured": ["Measured on LaMnO3 (orthorhombic perovskite, Pnma): band gap 1.3 eV.", "Measured on LaMnO3 (perovskite, Pnma): band gap 1.1 eV.", "Measured on LaMnO3 (perovskite, Pnma): band gap 1.1 eV (optical measurements).", "Measured on LaMnO3 (orthorhombic perovskite, Pnma): ordered moment 3.87 μB (powder, for Mn, earlier experiment).", "Measured on LaMnO3 (orthorhombic, Pnma): ordered moment 3.7 μB (for Mn, 4.2 K).", "Measured on LaMnO3 (perovskite, Pnma): ordered moment 3.9 μB (for Mn)."], "ground_state": {"method": "r²SCAN+U", "program": "dft", "energy_above_hull_meV_per_atom": 26, "band_gap_eV": 0.0, "magnetic_order": "ferromagnetic", "kind_of_order_is_decided_in_this_method": false}, "notes_on_the_results": {"notes": ["It is a half-metal in HSE06: the minority spin has a gap of 4.86 eV, with the Fermi level about 3.2 eV above the gap's lower edge.", "In r²SCAN+U it is a half-metal too.", "The remaining notes are on the crystal's structure and ground state.", "The crystal lies 26 meV per atom above another structure of this formula, a measured one (COD 1006141) in space group Pnma.", "The Mn ions lie on a symmetry axis and, by a rough count from the net moment, may have their d level partly filled, and no run started from a Jahn–Teller distortion that alternates from ion to ion. So r²SCAN+U could have missed a gap that needs such a distortion, or an order of the orbitals or charges.", "The crystal comes out as a metal with its U, which suits insulators: a U favours moments, and an order of charges or orbitals that would open a gap can be missed."]}, "run_times": {"this_property": ["HSE06 single point with band energies, 2 runs (10 atoms, 175 k-points, bands at 6 k-points, spin-polarised): 55 to 70 s each on 16 vCPUs (Intel Xeon).", "PBEsol+U single point, 6 runs (10 atoms, 36 k-points, spin-polarised): 7 to 9 s each on 4 vCPUs (Intel Xeon), summing to 45 s.", "PBEsol+U search for the lowest filling of the orbitals (10 atoms, 36 k-points, spin-polarised, light settings): 6 s on 4 vCPUs (Intel Xeon).", "Together these used 37 vCPU-minutes."]}}